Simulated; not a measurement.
{"formula": "K4Ti4OI12", "space_group": "Cm", "property": "band gap", "method": {"name": "HSE06, without phonons or spin–orbit coupling, but for the values that name the coupling", "program": "dft", "known_error": "In our tests on seven magnetic oxides of Ti or V, HSE06's gap was 0.9 to 2.2 eV wider than the measured one."}, "notes": ["Whether the gap is direct is judged in the zone of the magnetic cell, which is twice as large as the crystal's primitive cell and folds its bands.", "HSE06 can hold up moments and open a false gap in a compound that is really a metal, as many with one d electron or a mixed valence are.", "That is with the moments along c, and is only an estimate, since a magnet's band edges may be other states in the two methods.", "The remaining notes are on the crystal's structure and ground state.", "r²SCAN+U+rVV10 can choose the wrong magnetic order, or give one to a crystal that really has none.", "A U can give moments to a compound with one d electron that really has none, as it does the metal SrVO₃, and VO₂, whose ions really pair.", "With a U, an order of the d orbitals can distort a crystal far more than it really does."], "caution": "The crystal's structure or ground state is in some doubt; see the notes after the results.", "structure": {"cell": {"a": 19.452, "b": 7.971, "c": 13.704, "beta": 134.72}, "sites": [["K", "2a", 0, 0, 0], ["K", "2a", 0.1644, 0, 0.5299], ["K", "2a", 0.3987, 0, 0.1646], ["K", "2a", 0.7651, 0, 0.3589], ["Ti", "2a", 0.4311, 0, 0.5854], ["Ti", "2a", 0.5523, 0, 0.878], ["Ti", "2a", 0.6174, 0, 0.6514], ["Ti", "2a", 0.7307, 0, 0.9394], ["O", "2a", 0.5868, 0, 0.7681], ["I", "2a", 0.225, 0, 0.3445], ["I", "2a", 0.5209, 0, 0.0554], ["I", "2a", 0.6438, 0, 0.4691], ["I", "2a", 0.9362, 0, 0.1825], ["I", "4b", 0.2002, 0.2518, 0.0568], ["I", "4b", 0.2632, 0.2523, 0.825], ["I", "4b", 0.4068, 0.25, 0.7062], ["I", "4b", 0.4661, 0.2465, 0.4727]], "relaxed_in": "r²SCAN+U+rVV10 (U = 1.4 eV on Ti)", "starting_structure": "a calculated one from the Materials Project"}, "values": {"band_gap_eV": 1.78, "gap_type": "indirect", "least_direct_gap_eV": 1.82, "band_gap_with_spin_orbit_eV": 1.76, "sizes_of_the_largest_moments_within_atomic_spheres_μB": {"Ti": 1.06}}, "ground_state": {"method": "r²SCAN+U+rVV10", "program": "dft", "energy_above_hull_meV_per_atom": 32, "band_gap_eV": 1.22, "band_gap_with_spin_orbit_eV": 1.2, "magnetic_order": "antiferromagnetic"}, "notes_on_the_results": {"notes": ["The gap with spin–orbit coupling is HSE06's, less the 0.02 eV that the coupling takes from the gap in r²SCAN+U+rVV10 on this structure.", "The remaining notes are on the crystal's structure and ground state.", "The crystal's relaxation began in space group I4/m with 21 atoms in the primitive cell, and didn't keep that symmetry.", "Against the structure on which the magnetic orders were first compared, the lowest one's relaxation shifts atoms by up to 0.11 Å."]}, "run_times": {"this_property": ["HSE06 single point with band energies (42 atoms, 8 k-points, bands at 1 k-point, spin-polarised): 4.8 min on 32 vCPUs (AMD EPYC)."]}}